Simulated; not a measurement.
{"property": "the formation energy and dipole of a step, from a vicinal face", "crystal": "fcc Ni", "terrace": "(111)", "step": "the B step (close-packed, with a triangular microfacet)", "vicinal_face": "(553)", "PBEsol_sizes_ang": {"terraces' width": 9.19, "step's period": 2.45, "step's height": 2.0}, "series": ["The B step (close-packed, with a triangular microfacet) on Ni(111), by the terraces' width", "The B step (close-packed, with a triangular microfacet) between (111) terraces, on the (553) faces of fcc crystals, by the crystal"], "method": "Plane-wave PAW DFT in VASP 6.6.1, in r²SCAN+rVV10, PBEsol, RPBE and LDA, with the dataset Ni (made for PBE), a cutoff of 400 eV and 0.3 eV of first-order Methfessel–Paxton smearing, from which the energies are extrapolated to none. In rVV10, b is 11.95. PBEsol relaxed the atoms, keeping their symmetry, until no force passed 0.010 eV/Å, with rough real-space projectors and 39 k-points in the whole zone. Each method's energy is a single point on that structure, stretched to the method's own bulk lattice, on 168 k-points in PBEsol and as dense a mesh in the others. Each slab's energy includes a small correction for the truncation of its Ewald sum. The runs began ferromagnetic, with collinear spins. There is no spin–orbit, zero-point or thermal term. No reconstruction was tried, though some real faces and edges have one.", "definitions": "A vicinal face is a regular staircase of terraces and steps, each one layer high. The step's energy is the face's energy less that of its terraces, for each period or length of step, so it includes the steps' interaction at this spacing. The terraces' part is read from a straight line through the energies of relaxed flat slabs of 4 to 13 layers, whose single points have 2025 k-points, at as many Ni atoms for the area projected on the terrace. That fit, and the mean that gives the terrace's work function, weight the thicker slabs more. The dipole is the fall in the work function from the flat terrace's, times the face's area for each period of step and the vacuum's permittivity, and is positive with its positive end outward. Each slab was cut from the bulk crystal with a centre of inversion, so that its two faces are alike, and no atom is held. Lengths are in Å, and atoms are listed from the outermost in. Neighbours are those within 2.94 Å as cut. An atom's move and the mean change in its distances to them are from the slab as cut. Its d centre is the mean energy of its filled d states, relative to the Fermi level. Its moment is that within its PAW sphere.", "known_errors": "This method missed our check against 13 measured step energies, some of which are free energies at high temperature. r²SCAN+rVV10's median error was 17% (PBEsol 11%, LDA 14%, RPBE 41%), within our mark of 20%, but only 61% of clearly different pairs came in the right order, where we asked for 80%. Its eight values on Cu, Ag, Pt and Pb were all within 20%, and two on TiN(100) within 31%. On Nb(110) it was five times the measured value, whose surface probably held oxygen. Its dipoles were 28% under the measured one on Cu(111), and 76% under on Pt(111). In PBEsol tests, steps' energies on Cu(111), Cu(100), Ru(0001), Mo(110) and Ir(111) stayed within ±1.5% in slabs 16 to 24 Å thick. Al's were up to 17% higher at 18 Å than at 24 Å with a denser k-mesh and wider smearing, and their dipoles were up to 3.5 times as large, or of the other sign. From 24 to 36 Å, four of Al's then stayed within ±3%, though their dipoles still moved by 10 to 28%. One on Ir(110) varied by ±9% from 18 to 30 Å, one on Pb(100) by ±10% from 18 to 24 Å, and one on Pb(111) by ±13% from 18 to 36 Å. On wide terraces of Cu and Ag, a k-mesh 1.7 times as dense each way moved them by 1 to 3%. Relaxing in each method moved those on Cu, Ru, Mo and TiN(100) by at most 0.5%. None of 13 steps found a lower structure when shaken in a cell twice as long.", "step_energy_meV_per_period": {"r²SCAN+rVV10": 422, "PBEsol": 418, "RPBE": 331, "LDA": 446}, "step_energy_meV_per_ang": {"r²SCAN+rVV10": 172.1, "PBEsol": 170.7, "RPBE": 131.9, "LDA": 184.1}, "agreement": "The methods agree on its sign, and their range is 28% of their mean.", "changes_in_PBEsol's_energy_per_period_in_numerical_checks": {"a slab about 13 Å thick in place of 18": "-1 meV (0%)", "a k-mesh about 1.25 times as coarse each way": "-1 meV (0%)", "the two flat slabs of the nearest thicknesses in place of the line through all": "+0 meV (0%)"}, "vicinal_face's_surface_energy_J_per_m2": {"r²SCAN+rVV10": 2.663, "PBEsol": 2.536, "RPBE": 1.864, "LDA": 2.76}, "vicinal_face's_work_function_eV": {"r²SCAN+rVV10": 4.71, "PBEsol": 4.95, "RPBE": 4.59}, "step_dipole_debye_per_period": {"r²SCAN+rVV10": 0.158, "PBEsol": 0.165, "RPBE": 0.151}, "left_out": "That work function and the dipole aren't given in LDA, where the runs met their tolerance on the energy before the densities had settled enough for those.", "change_in_PBEsol's_dipole_on_the_thinner_slab": "-0.003 debye (2%)", "in_PBEsol": {"missing_neighbours_per_period_beyond_the_terraces'": 2.0, "estimate_from_the_terrace's_energy_and_square_roots_of_neighbour_counts_meV_per_period": 557, "fall_in_the_step's_energy_by_relaxation_meV_per_period": 55, "slab": {"face": "(553)", "atoms": {"Ni": 39}, "thickness_in_the_terrace's_layers": 9.0, "cell_ang": [[2.448, 0.0, 0.0], [1.224, 9.402, 0.0], [0.0, 0.0, 29.1]], "upper_face's_atoms_that_lack_neighbours": ["Ni at 1.22 1.69 23.01; 7 neighbours; moved by +0.00 -0.06 -0.10; bonds -1.9%; d centre -1.69 eV; 0.74 μB", "Ni at 1.22 9.07 22.63; 9 neighbours; moved by +0.00 -0.02 -0.03; bonds -0.8%; d centre -1.84 eV; 0.69 μB", "Ni at 2.45 7.02 22.19; 9 neighbours; moved by +0.00 +0.01 -0.03; bonds -0.6%; d centre -1.83 eV; 0.68 μB", "Ni at 1.22 4.96 21.77; 9 neighbours; moved by +0.00 +0.02 +0.01; bonds -0.5%; d centre -1.81 eV; 0.69 μB", "Ni at 2.45 2.91 21.36; 11 neighbours; moved by +0.00 +0.04 +0.04; bonds -0.1%; d centre -2.02 eV; 0.63 μB"]}}, "terrace's_surface_energy_J_per_m2": {"r²SCAN+rVV10": 2.426, "PBEsol": 2.298, "RPBE": 1.683, "LDA": 2.5}, "terrace's_work_function_eV": {"r²SCAN+rVV10": 4.96, "PBEsol": 5.21, "RPBE": 4.83, "LDA": 5.5}, "bulk_lattices_ang": {"r²SCAN+rVV10": {"a": 3.47}, "PBEsol": {"a": 3.462}, "RPBE": {"a": 3.554}, "LDA": {"a": 3.426}}, "bulk_moments_muB": {"r²SCAN+rVV10": 0.73, "PBEsol": 0.63, "RPBE": 0.66, "LDA": 0.6}, "run_times": ["r²SCAN+rVV10 fit of a bulk lattice, in VASP (1 atoms): 470 s on 16 vCPUs (AMD EPYC).", "PBEsol fit of a bulk lattice, in VASP (1 atoms): 123 s on 16 vCPUs (AMD EPYC).", "RPBE fit of a bulk lattice, in VASP (1 atoms): 62 s on 16 vCPUs (Intel Xeon).", "LDA fit of a bulk lattice, in VASP (1 atoms): 122 s on 16 vCPUs (AMD EPYC).", "PBEsol relaxation of a slab, in VASP (39 atoms): 936 s on 32 vCPUs (Intel Xeon).", "r²SCAN+rVV10 single point of a slab, in VASP (39 atoms): 8,687 s on 32 vCPUs (AMD EPYC).", "PBEsol relaxation of a slab, in VASP, 11 runs (4 to 28 atoms): 81 to 1,326 s each on 16 vCPUs (AMD EPYC).", "r²SCAN+rVV10 single point of a slab, in VASP, 12 runs (4 to 13 atoms): 374 to 4,939 s each on 16 vCPUs (AMD EPYC, Intel Xeon).", "PBEsol single point of a slab, in VASP, 2 runs (39 atoms): 2,563 to 2,744 s each on 32 vCPUs (AMD EPYC, Intel Xeon).", "PBEsol single point of a slab, in VASP, 11 runs (4 to 28 atoms): 95 to 2,532 s each on 16 vCPUs (AMD EPYC).", "RPBE single point of a slab, in VASP (39 atoms): 3,089 s on 32 vCPUs (AMD EPYC).", "RPBE single point of a slab, in VASP, 10 runs (4 to 13 atoms): 90 to 1,719 s each on 16 vCPUs (AMD EPYC).", "LDA single point of a slab, in VASP (39 atoms): 2,889 s on 32 vCPUs (AMD EPYC).", "LDA single point of a slab, in VASP, 12 runs (4 to 13 atoms): 121 to 2,387 s each on 16 vCPUs (AMD EPYC, Intel Xeon)."]}